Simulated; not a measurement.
{"formula": "CuGaO2", "space_group": "R-3m", "property": "surface energy and band edges", "of": {"face": "(0 1 -1 5)", "termination": "half a plane of Cu, with O at 0.95 Å beneath it as cut"}, "method": {"name": "r²SCAN on a slab, with HSE06 for the band edges that are marked so", "program": "dft", "known_error": "In our tests on ten faces, ionisation energies were on average 0.4 eV off in HSE06 and 0.8 in r²SCAN, and up to 1.1 and 1.7 too low (MgO), and seven faces' affinities 0.3 and 0.4 eV off on average, and up to 0.9 and 1.2; the surface energy is untested."}, "notes": ["The band edges are the crystal's own, and leave out the face's states in the gap.", "The cut leaves half of one plane on each side, and a face that ends in a whole plane can have very different values.", "The cut breaks 9.4 Ga–O (1.99 Å) and 4.7 Cu–O (1.85 Å) bonds per nm², for the two new faces together.", "The slab is bare and stoichiometric. A learned potential (PET-OMat) chose its cut and starting positions, from which r²SCAN relaxed it, with its middle held. A reconstruction may have been missed.", "The remaining notes are on the crystal's structure and ground state.", "r²SCAN puts Cu's and Ag's filled d levels too high, so such a compound's gap is typically 0.8 to 1.5 eV too narrow, and can close."], "values": {"surface_energy_J_per_m2": 1.29, "ionisation_energy_eV": 4.73, "electron_affinity_eV": 3.43, "ionisation_energy_hse06_eV": 5.35, "electron_affinity_hse06_eV": 2.89, "gap_at_face_eV": 1.06, "empty_surface_states_below_conduction_bottom_eV": 0.24, "tensile_surface_stress_averaged_over_directions_N_per_m": 1.3, "outer_atoms_move_out_from_slab_middle_A": {"Cu": -0.65}}, "structure": {"cell": {"a": 2.966, "c": 17.148}, "sites": [["Cu", "3a", 0, 0, 0], ["Ga", "3b", 0, 0, 0.5], ["O", "6c", 0, 0, 0.1079]], "relaxed_in": "r²SCAN", "starting_structure": "a calculated one from the Materials Project", "slab": {"atoms": 80, "thickness_A": 20.6, "surface_cell": {"a": 5.93, "b": 7.29, "gamma": 78.3}}}, "ground_state": {"method": "r²SCAN", "program": "dft", "energy_above_hull_meV_per_atom": 0, "magnetic_order": "none"}, "run_times": {"this_property": ["The learned potential PET-OMat, first guess at the structure, which DFT may not use (4 atoms): 10 s on 4 vCPUs (AMD EPYC).", "The learned potential PET-OMat, screening and relaxations of candidate slabs, 3 runs (at most 128 atoms): from 23 s (1 face) to 3.6 min (12 faces) on 16 vCPUs (AMD EPYC), summing to 5.7 min.", "r²SCAN relaxation in a fixed cell, 6 runs (cell with vacuum): from 27 s (28 atoms, 12 k-points, 5 steps) to 2.1 min (80 atoms, 9 k-points, 4 steps) on 16 vCPUs, summing to 6.4 min.", "r²SCAN single point, 6 runs: from 8 s (4 atoms, 280 k-points) to 61 s (24 atoms, 28 k-points, cell with vacuum) on 4 vCPUs (Intel Xeon), summing to 3.1 min.", "r²SCAN single point, 6 runs (cell with vacuum): from 13 s (28 atoms, 30 k-points) to 85 s (44 atoms, 30 k-points) on 16 vCPUs, summing to 3.8 min.", "r²SCAN single point with band energies, 3 runs (cell with vacuum): from 29 s (36 atoms, 28 k-points, bands at 43 k-points) to 3.3 min (80 atoms, 12 k-points, bands at 29 k-points) on 16 vCPUs (AMD EPYC), summing to 4.6 min.", "r²SCAN single point with band energies, 2 runs (4 atoms, bands at 1 k-point): 6 s (196 k-points) and 7 s (432 k-points) on 4 vCPUs (Intel Xeon).", "HSE06 single point with band energies (4 atoms, 432 k-points, bands at 2 k-points): 17 s on 16 vCPUs (AMD EPYC).", "HSE06 single point, 3 runs (cell with vacuum): from 96 s (24 atoms, 15 k-points) to 18 min (56 atoms, 6 k-points) on 16 vCPUs, summing to 22 min.", "Together these used 12 vCPU-hours.", "These runs were for 3 cuts of its faces together."]}}